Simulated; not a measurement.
{"formula": "Gd2UO6", "space_group": "Immm", "property": "magnetic ground state among collinear orders", "method": {"name": "r²SCAN", "program": "dft", "known_error": "On compounds whose moments are Gd's in our tests, it told rightly whether a magnet has a net moment or is an antiferromagnet in 74 of 88, and gave a net moment to 14 of the 68 antiferromagnets. Its competing phases and elements may have used any of our builds. Put on one zero, their energies agreed within 0.13 meV per atom in nine of ten, but about one magnetic run in fifty ended in another state."}, "notes": ["The moments are spins alone, and a site's is that within a sphere whose radius is about 0.4 of its atom's shortest bond.", "The values with spin–orbit coupling rest on a further run, with no atom moved and the spins started along c. All the others leave it out.", "The gap in r²SCAN is typically 20 to 30% too narrow, by our tests."], "caution": "Some of these results are doubtful; see the notes after them.", "structure": {"cell": {"a": 3.853, "b": 5.389, "c": 11.17}, "sites": [["Gd", "4i", 0, 0, 0.3342], ["U", "2a", 0, 0, 0], ["O", "4h", 0, 0.2706, 0.5], ["O", "8l", 0, 0.2388, 0.1544]], "relaxed_in": "r²SCAN", "starting_structure": "a calculated one, made by putting other elements into a structure from the Materials Project or the Crystallography Open Database and relaxing it with the learned potential PET-OMat"}, "values": {"magnetic_order": "antiferromagnetic", "kind_of_order_is_decided_in_this_method": true, "net_moment_μB_per_formula_unit": 0.0, "site_moments_μB": {"Gd": [6.87, -6.87]}, "with_spin_orbit": {"sizes_of_spin_moments_μB": {"Gd": 6.84}}, "without_it_on_the_same_k_points": {"sizes_of_spin_moments_μB": {"Gd": 6.87}}, "list_of_orders": [{"order": "the ground state's order (spins opposed in all of the Gd–Gd pairs at 3.70 Å, all at 3.81 Å, none at 3.85 Å, all at 5.35 Å and none at 5.39 Å)", "energy_meV_per_magnetic_atom": -2.0}, {"order": "spins opposed in all of the Gd–Gd pairs at 3.70 Å, half at 3.81 Å, all at 3.85 Å, none at 5.35 Å and all at 5.39 Å", "energy_meV_per_magnetic_atom": -1.8}, {"order": "spins opposed in all of the Gd–Gd pairs at 3.70 Å, half at 3.81 Å, all at 3.85 Å, none at 5.35 Å and none at 5.39 Å", "energy_meV_per_magnetic_atom": -1.8}, {"order": "spins opposed in none of the Gd–Gd pairs at 3.70 Å, all at 3.81 Å, none at 3.85 Å, none at 5.35 Å and none at 5.39 Å", "energy_meV_per_magnetic_atom": -1.4}, {"order": "parallel spins", "energy_meV_per_magnetic_atom": 0}]}, "ground_state": {"method": "r²SCAN", "program": "dft", "energy_above_hull_meV_per_atom": 0}, "notes_on_the_results": {"notes": ["By their coarse meshes of k-points, the list's energies can be several meV off.", "Spins are opposed in all of the Gd–Gd pairs at 3.70 Å and in all at 3.81 Å. The spins form alternating (001) layers, 1.9 to 3.7 Å apart.", "This is the lowest state found from ten collinear starts. The list's distances and energies, per Gd, are from rougher runs with fewer k-points, on the structure relaxed from parallel spins. With the full k-points, and relaxed only where that promised a gain, this state lies 2.0 meV per Gd below parallel spins. Relaxing this order promised next to no gain, so its structure is the one to which the parallel start relaxed. The list leaves out further states, from −1.4 up."]}}